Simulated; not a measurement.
{"formula": "FeAl6Ge2", "space_group": "P-62m", "property": "phonon-limited electrical resistivity", "method": {"name": "An attempt at harmonic phonons and their coupling to each spin's electrons by linear response in PBEsol, without spin–orbit coupling", "program": "dft", "known_error": "It leaves out magnons and disorder of the spins, and in our tests it gave 0.24 to 0.79 times the measured resistivities of seven magnets that are ordered at 300 K, and Fe's current a polarisation of 21%, against 77% measured in a film (arXiv:2412.20531)."}, "notes": ["It's in PBEsol since we don't run r²SCAN's linear response on magnets.", "The remaining notes are on the crystal's structure and ground state.", "r²SCAN puts the magnetic metals Cr, Fe and Co too low in energy beside many of their compounds, so one that has been made can seem unstable, most of all where that element is among its competing phases.", "r²SCAN can give a metal moments that are too large, or that the real one lacks, and can choose the wrong order."], "caution": "The crystal's structure or ground state is in some doubt; see the notes after the results.", "values": {"resistivity_300K_microohm_cm": null}, "structure": {"cell": {"a": 6.725, "c": 3.629}, "sites": [["Fe", "1a", 0, 0, 0], ["Al", "3f", 0.3671, 0, 0], ["Al", "3g", 0.7527, 0, 0.5], ["Ge", "2d", "1/3", "2/3", 0.5]], "relaxed_in": "r²SCAN", "starting_structure": "a calculated one from the Alexandria database"}, "ground_state": {"method": "r²SCAN", "program": "dft", "energy_above_hull_meV_per_atom": 81, "magnetic_order": "antiferromagnetic", "kind_of_order_is_decided_in_this_method": false}, "notes_on_the_results": {"notes": ["No value is given. PBEsol loses its moments, so the response would be of another state than the ground state's. Either state may be the real one.", "The remaining notes are on the crystal's structure and ground state.", "The magnetic order is undecided, since the lowest states are too close to rank with confidence."]}, "run_times": {"this_property": ["PBEsol single point, 3 runs (18 atoms): from 22 s (36 k-points, spin-polarised) to 65 s (300 k-points, spin-polarised) on 4 vCPUs (Intel Xeon), summing to 2.2 min.", "PBEsol relaxation (18 atoms, 150 k-points, 6 steps): 42 s on 4 vCPUs (Intel Xeon 6975P-C).", "Together these used 12 vCPU-minutes."]}}